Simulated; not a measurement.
{"formula": "Tl4ThSe4", "space_group": "C2/m", "property": "band gap", "method": {"name": "HSE06, without phonons or spin–orbit coupling, but for the values that name the coupling", "program": "dft", "known_error": "In our tests on 56 compounds of Tl, Pb or Bi, HSE06 without spin–orbit coupling missed the measured gap by 0.5 eV on average, and was usually too wide."}, "notes": ["HSE06's band edges were sought on its k-mesh, at points where the ground state's bands lie at or near their edges, and where its own levels pointed to a narrower gap. So a place that symmetry doesn't fix is usually taken from those bands, and is only rough.", "The change that spin–orbit coupling makes to the gap is from HSE06 made self-consistent with it.", "In our tests on 16 gaps under 4 eV, HSE06 with the coupling was 0.2 eV narrower than measured on average, and it can be 1 eV narrower in an ionic crystal.", "Coordinates of k are in the reciprocal axes of the conventional cell."], "values": {"band_gap_eV": 1.78, "gap_type": "indirect", "valence_top_at": "Γ", "conduction_bottom_at": "near k = (0.81, 0.43, −0.58)", "least_direct_gap_eV": 2.03, "least_direct_gap_at": "near k = (0.21, 0, −0.22)", "band_gap_with_spin_orbit_eV": 1.62, "least_direct_gap_with_spin_orbit_eV": 1.78}, "structure": {"cell": {"a": 14.065, "b": 4.335, "c": 10.665, "beta": 120.56}, "sites": [["Tl", "4i", 0.1872, 0, 0.7553], ["Tl", "4i", 0.4195, 0, 0.5985], ["Th", "2a", 0, 0, 0], ["Se", "4i", 0.1748, 0, 0.3009], ["Se", "4i", 0.3885, 0, 0.0599]], "relaxed_in": "r²SCAN+rVV10", "starting_structure": "a calculated one from the Alexandria database"}, "ground_state": {"method": "r²SCAN+rVV10", "program": "dft", "energy_above_hull_meV_per_atom": 0, "band_gap_eV": 1.55, "band_gap_with_spin_orbit_eV": 1.4, "magnetic_order": "none"}, "run_times": {"this_property": ["HSE06 single point with band energies, 2 runs (9 atoms): 21 s (36 k-points, bands at 7 k-points) and 38 s (24 k-points, bands at 3 k-points) on 16 vCPUs (Intel Xeon).", "HSE06+SOC single point with band energies (9 atoms, 24 k-points, bands at 3 k-points): 6.6 min on 16 vCPUs (Intel Xeon).", "Together these used 2.0 vCPU-hours."]}}